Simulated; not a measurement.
{"material": "amorphous SiO₂/largely crystalline HfO₂ with an oxide layer of 50% Ga and 50% In", "family": "dipole layers between amorphous silica and largely crystalline hafnia", "design": {"dopant": "Ga", "codopant": "In", "share": 50}, "added_cations_1e14_per_cm2": {"Ga": 3.63, "In": 3.63}, "method": "Learned potentials made this structure. NEP89 quenched the two films, and PET-MAD relaxed them, and then, with every mass set to 25 u, melted the middle of the stack at 5000 K, held it at 3200 K for 4.5 ps, cooled it to 1400 K in 9 ps and then to 100 K, and relaxed it. r²SCAN at 500 eV (PAW, Γ point, dipole correction) then relaxed it for up to 12 steps, towards 0.12 eV/Å. Atoms tagged 0 stayed where the potentials put them, and those tagged 2 moved as one body. The undoped stacks' and crystalline oxides' values were calculated beforehand in the DFT code, with the same PAW files. A threshold shift is the vacuum step of a blank, which is the same stack with a layer of HfO₂, less this stack's.", "check_against_measurements": "This method missed its check: for six elements, differences between mean shifts were 0.32 V off, where 0.25 was allowed and predicting no change gives 0.44. That supports a large change's direction, and not its size. The other quantities are unchecked. No measured shift was compared for Ga. No measured shift was compared for In.", "limits": "There is no silicon channel, gate metal or fixed charge, and the layer was put at the interface by hand. The potentials have no explicit long-range electrostatics. PET-MAD's energies favour large dipoles more than r²SCAN's do, so it probably exaggerates differences between layers. The slab's free faces can set its gap. The melt's height is fixed by an assumed volume for each oxide, which the added thickness mostly repeats.", "note": "This is one small glass. Its step scatters from glass to glass by 0.6 to 1.2 V, depending on the layer, so only the mean of many is a prediction. A state's shares are as the DFT code divides it among the atoms, and another division would give other shares.", "zero_of_the_shifts": "The blank only adds HfO₂ to HfO₂, which should shift nothing, yet its vacuum step lies 0.26 ± 0.05 V from that of the stack with no layer, for an unknown cause. So the zero of these shifts is unsure by about that much, and those from the blank were mostly more negative than the measured ones. This layer's mean shift is negative from the blank and positive from the stack with no layer, so the calculation doesn't show which way it moves a threshold.", "threshold_shift_of_all_cells_V": {"mean": -0.091, "standard_error": 0.069, "cells": 128, "mean_from_the_stack_with_no_layer": 0.173}, "r2SCAN": {"vacuum_step_hafnia_less_silica_eV": -1.626, "slab_gap_eV": 3.5, "highest_filled_state_shares": {"Si": 0.0, "O": 0.95, "Hf": 0.05, "In": 0.0, "Ga": 0.0}, "lowest_empty_state_shares": {"Si": 0.03, "O": 0.53, "Hf": 0.17, "In": 0.24, "Ga": 0.03}, "threshold_shift_V": -0.679, "largest_force_left_eV_per_angstrom": 0.104, "dopants": {"Ga": {"effective_coordination_number": 4.07, "oxygen_bond_angstrom": 1.855, "share_of_its_oxygens_on_Si": 0.47, "share_of_its_oxygens_on_Hf": 0.53}, "In": {"effective_coordination_number": 4.44, "oxygen_bond_angstrom": 2.093, "share_of_its_oxygens_on_Si": 0.56, "share_of_its_oxygens_on_Hf": 0.44}}, "Si_O_Si_bridges": 38, "oxygens_on_one_Si": 19, "O_O_bonds": 0}, "structure_from_the_learned_potentials": {"cell_angstrom": [10.5, 10.5, 29.0], "elements": "Si O Si Si Si O O Si O O Si O O O O O Si O Si O O O O Si O Si Si O O O O Si O O O Si Si Si O O O Si Si Si Si O Si O O O O O O Si O O Si O O O O O O O O O Si O O Si O O Hf Hf O O O O Hf O Hf O O O O O O O Hf O O O O Hf Hf O O O Hf Hf O O Hf Hf O O O Hf O O O O O O O Hf Hf O Hf O O O O O O O O Hf O Hf O Hf Hf O O Hf O Hf O Hf O Hf Hf O In Ga O O O Ga Ga Ga O O O In O O In O O In O O", "tags": "00010100000110000111010101100011010000111011011010101100001101001110101121222121112211121121222212212221221122112221221111221112121121122122111111111111111111111111", "positions_angstrom": [[4.517, 4.554, 6.235], [3.075, 4.313, 6.929], [4.161, 9.939, 6.253], [8.387, 7.568, 12.542], [8.043, 7.101, 6.318], [4.17, 0.378, 10.295], [4.951, 3.144, 5.579], [3.866, 0.668, 8.733], [1.1, 3.578, 8.595], [8.564, 9.489, 8.684], [5.426, 1.963, 6.596], [9.791, 10.353, 10.646], [9.616, 3.626, 10.481], [9.339, 2.092, 8.324], [1.422, 2.11, 6.488], [8.844, 5.83, 5.722], [1.598, 0.598, 7.069], [6.017, 1.38, 14.015], [1.461, 4.037, 13.72], [7.099, 10.485, 10.742], [9.036, 8.365, 6.38], [3.611, 7.428, 10.745], [6.899, 2.22, 7.161], [8.42, 5.868, 16.419], [2.257, 0.732, 8.547], [4.417, 6.095, 10.613], [8.382, 9.643, 10.294], [7.51, 6.721, 7.816], [4.508, 1.939, 7.95], [8.569, 0.456, 6.427], [5.412, 6.45, 14.484], [10.435, 6.44, 14.467], [5.689, 4.797, 7.342], [4.506, 9.852, 12.852], [2.621, 10.382, 6.033], [6.006, 6.187, 8.114], [9.541, 4.578, 6.437], [8.461, 1.982, 6.942], [4.971, 5.407, 12.11], [5.728, 6.144, 9.694], [8.412, 8.169, 11.045], [9.264, 9.726, 7.217], [3.984, 3.952, 11.766], [4.102, 9.684, 14.443], [1.624, 3.633, 7.042], [1.471, 9.764, 12.068], [0.145, 0.22, 11.939], [5.227, 0.574, 5.781], [9.199, 5.538, 15.059], [0.638, 4.596, 6.178], [0.504, 1.792, 11.758], [5.017, 7.252, 7.394], [2.776, 8.804, 14.544], [6.143, 5.588, 13.325], [9.304, 4.631, 8.071], [4.519, 5.859, 5.244], [5.155, 7.275, 5.767], [0.322, 10.137, 7.261], [9.896, 7.064, 13.029], [1.515, 2.719, 14.622], [6.736, 7.377, 5.383], [7.428, 7.228, 16.262], [4.384, 8.617, 5.346], [4.37, 9.854, 7.892], [1.276, 5.509, 14.438], [0.137, 4.102, 12.793], [9.893, 2.971, 11.929], [8.979, 3.137, 5.92], [0.122, 7.716, 15.446], [10.008, 3.449, 8.956], [3.736, 0.652, 15.161], [8.524, 2.484, 12.606], [3.723, 2.976, 22.235], [1.991, 6.548, 19.635], [8.966, 1.565, 21.75], [3.725, 1.603, 23.71], [1.975, 4.093, 21.933], [4.041, 0.054, 19.884], [0.224, 2.979, 22.231], [7.172, 2.781, 20.111], [5.393, 1.43, 19.608], [2.11, 7.887, 18.108], [5.471, 1.565, 21.749], [3.72, 6.863, 23.681], [4.864, 5.694, 17.654], [0.274, 8.004, 20.056], [9.582, 0.325, 18.359], [1.978, 9.35, 21.921], [5.447, 6.704, 19.583], [7.202, 0.256, 19.587], [7.223, 4.424, 23.754], [1.955, 4.728, 18.169], [3.72, 4.421, 23.756], [0.226, 8.233, 22.202], [5.471, 5.571, 23.319], [8.972, 4.09, 21.939], [9.05, 8.24, 18.167], [3.729, 9.659, 23.74], [8.976, 0.309, 23.327], [9.258, 1.262, 16.584], [5.471, 4.091, 21.944], [0.225, 4.424, 23.748], [7.226, 8.23, 22.206], [3.828, 4.022, 18.346], [0.222, 6.863, 23.673], [5.469, 6.818, 21.727], [3.951, 2.837, 19.932], [9.082, 6.799, 19.608], [5.48, 9.348, 21.924], [1.975, 6.823, 21.723], [0.328, 0.145, 15.896], [7.264, 7.967, 20.047], [7.22, 1.605, 23.711], [0.227, 9.661, 23.74], [0.225, 1.604, 23.701], [8.833, 1.591, 19.745], [3.727, 8.231, 22.203], [7.22, 6.864, 23.682], [5.389, 1.6, 16.114], [3.734, 7.96, 20.046], [7.199, 5.533, 19.331], [4.906, 2.712, 11.622], [8.967, 6.82, 21.724], [7.23, 9.66, 23.745], [5.535, 8.231, 18.154], [3.794, 5.478, 19.847], [2.252, 10.491, 17.601], [1.975, 5.571, 23.312], [9.398, 5.633, 17.699], [7.22, 2.977, 22.236], [0.009, 2.759, 20.022], [7.298, 9.259, 18.299], [8.973, 5.571, 23.314], [5.724, 2.88, 17.922], [0.171, 5.487, 19.855], [5.478, 0.309, 23.328], [1.979, 1.567, 21.748], [0.105, 3.986, 18.446], [8.975, 9.348, 21.922], [1.978, 0.309, 23.326], [7.642, 2.16, 15.759], [2.015, 1.504, 16.15], [3.734, 9.345, 18.438], [7.875, 10.054, 16.439], [3.255, 9.305, 11.287], [5.805, 6.1, 16.191], [9.922, 10.434, 13.346], [2.843, 4.026, 12.868], [8.719, 2.876, 18.081], [7.163, 8.883, 15.183], [7.178, 3.936, 18.389], [7.383, 2.629, 13.973], [7.189, 4.809, 16.612], [0.466, 2.488, 17.058], [7.385, 6.274, 12.575], [0.801, 9.276, 14.286], [5.375, 9.193, 15.315], [5.319, 0.313, 17.631], [5.727, 0.853, 11.94], [3.532, 4.74, 10.393], [3.623, 2.675, 16.69], [0.476, 9.168, 17.853], [7.795, 8.658, 13.56], [6.422, 4.158, 13.931]]}, "structure_after_r2SCAN": {"cell_angstrom": [10.5, 10.5, 29.0], "elements": "Si O Si Si Si O O Si O O Si O O O O O Si O Si O O O O Si O Si Si O O O O Si O O O Si Si Si O O O Si Si Si Si O Si O O O O O O Si O O Si O O O O O O O O O Si O O Si O O Hf Hf O O O O Hf O Hf O O O O O O O Hf O O O O Hf Hf O O O Hf Hf O O Hf Hf O O O Hf O O O O O O O Hf Hf O Hf O O O O O O O O Hf O Hf O Hf Hf O O Hf O Hf O Hf O Hf Hf O In Ga O O O Ga Ga Ga O O O In O O In O O In O O", "tags": "00010100000110000111010101100011010000111011011010101100001101001110101121222121112211121121222212212221221122112221221111221112121121122122111111111111111111111111", "positions_angstrom": [[4.517, 4.554, 6.235], [3.075, 4.313, 6.929], [4.161, 9.939, 6.253], [8.579, 7.663, 12.559], [8.043, 7.101, 6.318], [4.259, 0.47, 10.285], [4.951, 3.144, 5.579], [3.866, 0.668, 8.733], [1.1, 3.578, 8.595], [8.564, 9.489, 8.684], [5.426, 1.963, 6.596], [9.969, 10.321, 10.664], [9.69, 3.63, 10.494], [9.339, 2.092, 8.324], [1.422, 2.11, 6.488], [8.844, 5.83, 5.722], [1.598, 0.598, 7.069], [6.44, 1.512, 14.118], [1.76, 4.185, 13.708], [7.294, 10.592, 10.777], [9.036, 8.365, 6.38], [3.848, 7.539, 11.012], [6.899, 2.22, 7.161], [8.849, 6.195, 16.432], [2.257, 0.732, 8.547], [4.575, 6.187, 10.747], [8.522, 9.679, 10.301], [7.51, 6.721, 7.816], [4.508, 1.939, 7.95], [8.569, 0.456, 6.427], [5.674, 6.611, 14.567], [10.738, 6.626, 14.366], [5.689, 4.797, 7.342], [4.743, 10.118, 12.958], [2.621, 10.382, 6.033], [6.006, 6.187, 8.114], [9.541, 4.578, 6.437], [8.461, 1.982, 6.942], [5.232, 5.481, 12.199], [5.781, 6.188, 9.7], [8.504, 8.21, 11.043], [9.264, 9.726, 7.217], [4.282, 4.02, 11.863], [4.45, 9.985, 14.582], [1.624, 3.633, 7.042], [1.664, 9.826, 12.154], [0.318, 0.251, 11.955], [5.227, 0.574, 5.781], [9.582, 5.7, 15.092], [0.638, 4.596, 6.178], [0.707, 1.811, 11.698], [5.017, 7.252, 7.394], [3.091, 9.173, 14.759], [6.373, 5.7, 13.436], [9.304, 4.631, 8.071], [4.519, 5.859, 5.244], [5.155, 7.275, 5.767], [0.322, 10.137, 7.261], [10.099, 7.154, 12.95], [1.671, 2.948, 14.72], [6.736, 7.377, 5.383], [7.873, 7.554, 16.239], [4.384, 8.617, 5.346], [4.37, 9.854, 7.892], [1.587, 5.708, 14.289], [0.561, 4.198, 12.625], [10.187, 3.054, 11.913], [8.979, 3.137, 5.92], [0.431, 7.892, 15.33], [10.008, 3.449, 8.956], [4.151, 0.984, 15.286], [8.877, 2.644, 12.733], [4.196, 3.463, 22.3], [2.476, 6.948, 19.708], [9.439, 2.052, 21.814], [4.198, 2.091, 23.774], [2.448, 4.581, 21.997], [4.496, 0.485, 19.943], [0.697, 3.467, 22.295], [7.642, 3.257, 20.176], [5.832, 1.869, 19.69], [2.593, 8.288, 18.194], [5.944, 2.053, 21.814], [4.194, 7.351, 23.745], [5.324, 6.118, 17.756], [0.727, 8.51, 20.114], [9.959, 0.718, 18.439], [2.451, 9.838, 21.986], [5.907, 7.15, 19.653], [7.638, 0.731, 19.635], [7.696, 4.912, 23.818], [2.411, 5.155, 18.266], [4.193, 4.909, 23.82], [0.699, 8.721, 22.266], [5.944, 6.059, 23.383], [9.445, 4.578, 22.003], [9.488, 8.634, 18.224], [4.202, 10.147, 23.804], [9.449, 0.797, 23.391], [9.693, 1.641, 16.65], [5.944, 4.579, 22.008], [0.698, 4.912, 23.812], [7.699, 8.718, 22.27], [4.282, 4.449, 18.414], [0.695, 7.351, 23.738], [5.942, 7.306, 21.792], [4.404, 3.288, 20.014], [9.496, 7.209, 19.658], [5.953, 9.836, 21.988], [2.448, 7.311, 21.787], [0.727, 0.544, 15.932], [7.724, 8.432, 20.115], [7.693, 2.093, 23.775], [0.7, 10.149, 23.804], [0.698, 2.092, 23.765], [9.278, 2.055, 19.816], [4.2, 8.719, 22.267], [7.693, 7.352, 23.746], [5.782, 2.003, 16.179], [4.216, 8.406, 20.108], [7.668, 5.972, 19.406], [5.244, 2.822, 11.634], [9.44, 7.308, 21.788], [7.703, 10.148, 23.809], [6.014, 8.659, 18.215], [4.262, 5.909, 19.937], [2.629, 10.903, 17.763], [2.448, 6.059, 23.376], [9.825, 6.024, 17.728], [7.694, 3.465, 22.301], [0.449, 3.23, 20.086], [7.763, 9.709, 18.364], [9.446, 6.059, 23.378], [6.146, 3.294, 18.004], [0.619, 5.965, 19.903], [5.951, 0.797, 23.392], [2.452, 2.055, 21.812], [0.554, 4.424, 18.495], [9.448, 9.836, 21.986], [2.452, 0.797, 23.39], [8.026, 2.491, 15.86], [2.418, 1.856, 16.25], [4.199, 9.768, 18.5], [8.303, 10.39, 16.458], [3.489, 9.456, 11.421], [6.231, 6.491, 16.258], [10.122, 10.55, 13.39], [3.236, 3.993, 13.055], [9.16, 3.292, 18.129], [7.553, 9.237, 15.205], [7.618, 4.354, 18.461], [7.733, 2.832, 14.058], [7.595, 5.175, 16.698], [0.929, 2.848, 17.218], [7.619, 6.344, 12.668], [1.114, 9.575, 14.409], [5.73, 9.402, 15.384], [5.751, 0.726, 17.678], [6.049, 1.003, 12.045], [3.68, 4.831, 10.569], [4.012, 3.071, 16.762], [0.932, 9.608, 18.199], [8.007, 8.782, 13.559], [6.626, 4.269, 14.074]]}, "run_times": ["melt and quench of 2 cells with the learned potential PET-MAD, 64 runs (164 atoms): 2,065 to 4,685 s each on 4 vCPUs (AMD EPYC, Intel Xeon).", "r²SCAN relaxation, 128 runs (164 atoms): 97 to 764 s each on 16 vCPUs (AMD EPYC, Intel Xeon).", "HSE06 single point, 4 runs (164 atoms): 404 to 773 s each on 16 vCPUs (AMD EPYC, Intel Xeon)."]}